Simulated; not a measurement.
{"formula": "ErYNCl3", "space_group": "C2/m", "property": "relaxed structure and formation energy", "method": {"name": "r²SCAN+rVV10", "program": "our DFT code"}, "notes": ["The hull is built from a list of measured and predicted phases of these elements, in the same method. Most of those were relaxed by a learned potential and then loosely by DFT, which in a few left the potential's cell as it was.", "A label such as Cl1 counts that element's sites, in the structure's order.", "Our list of phases has no other structure of this formula, so none was compared.", "Er is calculated as trivalent, with its 4f electrons held in the core, so their moment and levels are left out. Its PAW file is pslibrary's, regenerated with an added f projector that was set by agreement with VASP.", "Holding 4f in the core leaves false steps in formation energy from one lanthanide to the next. The energy above the hull mostly cancels these steps. A frozen 4f shell overstates the lanthanides' contraction. In our r²SCAN tests against measured cells, insulators' volumes were typically 2% too large with Pr or Nd and 1 to 2% too small with Dy to Tm, against 0.5% too large with Y, La or Lu.", "The gap in r²SCAN+rVV10 is usually too narrow, but the 4f levels that are left out, above all Pr's and Tb's, can really lie inside a wide gap, and make the real one narrower still."], "structure": {"cell": {"a": 15.371, "b": 3.789, "c": 10.31, "beta": 119.11}, "sites": [["Er", "4i", 0.0886, 0, 0.4524], ["Y", "4i", 0.3641, 0, 0.2064], ["N", "4i", 0.0751, 0, 0.6561], ["Cl", "4i", 0.1609, 0, 0.0165], ["Cl", "4i", 0.2735, 0, 0.3875], ["Cl", "4i", 0.445, 0, 0.7544]], "relaxed_in": "r²SCAN+rVV10", "before_relaxation": {"source": "a calculated one from the Open Quantum Materials Database", "space_group": "C2/m", "cell": {"a": 15.916, "b": 3.824, "c": 10.52, "beta": 120.38}, "sites": [["Er", "4i", 0.0854, 0, 0.4536], ["Y", "4i", 0.3637, 0, 0.2071], ["N", "4i", 0.0752, 0, 0.6561], ["Cl", "4i", 0.164, 0, 0.0157], ["Cl", "4i", 0.2783, 0, 0.3891], ["Cl", "4i", 0.4488, 0, 0.7516]]}}, "values": {"formation_energy_eV_per_atom": -2.541, "energy_above_hull_meV_per_atom": 0, "band_gap_eV": 2.37, "gap_is_direct": false, "least_direct_gap_eV": 3.04, "density_g_per_cm3": 4.77, "volume_Å3_per_atom": 21.86, "magnetic_order_without_4f_moments": "none", "dimensions_of_bonding": 3, "is_polar": false, "nearest_neighbours_Å": {"Er–N": 2.2, "Y–N": 2.28, "Er–Cl": 2.71, "Y–Cl": 2.76}, "neighbours": {"Er": "2 N at 2.20 and 2.21 Å (83° apart) and 5 Cl (2 at 2.71, 2 at 2.72 and 1 at 3.22 Å)", "Y": "2 N at 2.28 Å (113° apart) and 5 Cl (2 at 2.76, 1 at 2.82 and 2 at 2.86 Å)", "N": "2 Er at 2.20 and 2.21 Å and 2 Y at 2.28 Å", "Cl1": "3 Y (1 at 2.76 and 2 at 2.86 Å)", "Cl2": "3 Er (2 at 2.72 and 1 at 3.22 Å) and 1 Y at 2.82 Å", "Cl3": "2 Er at 2.71 Å and 1 Y at 2.76 Å"}, "shortest_distances_of_other_pairs_Å": {"Er–Er": 3.31, "Er–Y": 3.66, "Y–Y": 3.79}, "lowest_mixture_of_other_formulas": [{"formula": "Er2NCl3", "space_group": "Pbcn", "share_of_atoms": 0.5, "formation_energy_eV_per_atom": -2.548, "structure_is_by_analogy": true}, {"formula": "Y2NCl3", "space_group": "Pbcn", "share_of_atoms": 0.5, "formation_energy_eV_per_atom": -2.533, "structure_is_by_analogy": true}], "energy_above_that_mixture_meV_per_atom": 0}, "notes_on_the_results": {"notes": ["DFT reaches this structure both by itself and after a learned potential has taken the relaxation's first steps. No distortion of lower symmetry was looked for, except any that an order of spins or orbitals brings, so the crystal may be unstable against one.", "Through its 2 N and 5 Cl, Er shares edges with 5 Er and 4 Y, and a corner with 1 Y. Through its 2 N and 5 Cl, Y shares edges with 4 Er and 4 Y, and a corner with 1 Er.", "The strongest bonds, judged by their lengths, form a three-dimensional network, which would be layers without the Er–Cl bonds of 3.22 Å or more.", "The formation energy is relative to hcp Er (taken without spin, though weak 5d moments would lower that metal by about 20 meV per atom in r²SCAN with 4f frozen), hcp Y (ferromagnetic in r²SCAN+rVV10, unlike the real metal; the moments lower that metal by about 40 meV per Y atom), N₂ molecules and Cl₂ molecules.", "The relaxed crystal is itself among the listed phases, one from OQMD.", "No moments survive from a start with parallel spins.", "The band gap is indirect, from the zone-boundary point k = (0.5, 0.5, 0) to the zone-boundary point k = (1, 0, 0). The least direct gap lies at the zone-boundary point k = (1, 0, 0). Here k is in the reciprocal axes of the conventional cell."], "on_the_method": {"known_error": "On compounds with a large volume per atom in our tests, it missed measured formation enthalpies by 0.06 eV per atom and volumes by 1.7% on average. Its competing phases and elements may have used any of our builds. Put on one zero, their energies agreed within 0.13 meV per atom in nine of ten, but about one magnetic run in fifty ended in another state."}}, "run_times": {"relaxation_and_ground_state": ["The learned potential PET-OMat, first guess at the structure, which DFT may not use (12 atoms): 12 s on 4 vCPUs (AMD EPYC).", "Our DFT code, r²SCAN+rVV10 single point, 2 runs (12 atoms, spin-polarised): 31 s (36 k-points) and 33 s (40 k-points) on 4 vCPUs (Intel Xeon).", "Our DFT code, r²SCAN+rVV10 single point (12 atoms, 160 k-points): 9 s on 16 vCPUs (Intel Xeon).", "Our DFT code, r²SCAN+rVV10 relaxation, 2 runs (12 atoms, 40 k-points): 12 s (2 steps) and 15 s (8 steps) on 16 vCPUs (Intel Xeon).", "Our DFT code, r²SCAN+rVV10 relaxation (12 atoms, 24 k-points, 6 steps): 25 s on 4 vCPUs (Intel Xeon).", "Our DFT code, r²SCAN+rVV10 single point with band energies, 2 runs (12 atoms, 40 k-points): 8 s (bands at 53 k-points) and 10 s (bands at 99 k-points) on 16 vCPUs (Intel Xeon).", "Our DFT code, r²SCAN+rVV10 single point with band energies (12 atoms, 40 k-points, bands at 15 k-points): 14 s on 4 vCPUs (Intel Xeon).", "Together these used 22 vCPU-minutes."]}}